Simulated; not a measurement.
{"molecule": "Hf(MeCp)", "what": "The cross section and rate for the ionisation of (methylcyclopentadienyl)hafnium by electrons, with its polarisability, in the gas", "formula": "C6H7Hf", "ligands": {"MeCp": "methylcyclopentadienyl"}, "about": "Each species is calculated as one molecule in vacuum, in its lowest form found. Molecules are chosen to fill series, and some have never been made.", "series": ["The ions of M(MeCp), in the gas", "The ions of HfX, in the gas", "The ions of Hf(MeCp)(NMe2)ₙ, in the gas"], "method": {"structure": "The lowest form found of the neutral, a doublet, from starts that the learned potential OrbMol-v2 proposed. It was relaxed in ωB97X-D3(BJ), in PySCF.", "cross_section": "The binary-encounter-Bethe (BEB) model of Kim and Rudd (Phys. Rev. A 50, 3954), a formula with no fitted constant, on the binding and kinetic energies of Hartree–Fock orbitals from PySCF 2.15.1. Those are in def2-TZVP. The level with the largest share (75%) of the orbital that ωB97X-D3(BJ)'s ion lacks is moved to ωB97M-V's vertical ionisation energy, as is any that lies above that, and the others keep Hartree–Fock's energies, which are often too deep. The rates depend strongly on those levels, so they're rougher than the peak. It's the total over all the ions that a collision gives, but leaves out excitation followed by autoionisation. Orbitals of like energies are listed together. Atoms beyond Ne have that basis uncontracted, and SBKJC core potentials, after Huo and Kim (Chem. Phys. Lett. 319, 576). Ionisation from those cores is left out.", "on_G₀W₀'s_levels": "The same sum, on ωB97X-D3(BJ)'s orbitals in that basis, with their binding energies from PySCF's G₀W₀ (density-fitted, by analytic continuation), and with no level moved. Each estimates a band of the photoelectron spectrum, without spin–orbit coupling, though beyond about 20 eV a real band often breaks up into satellites. Levels that DFT puts deeper than 40 eV only keep DFT's energies, and are marked so. A level's make-up is Löwdin's, in the free atoms' orbitals. Each spin has levels of its own, which only roughly stand for the ion's multiplets.", "dipole_and_polarisability": "ωB97M-V without its VV10 term, in PySCF, with all electrons in x2c-TZVPPall and diffuse functions. The polarisability is the electronic part alone, from the dipole in small static fields."}, "checks_against_measurements": ["On 1 measured peak cross section of a transition metal's compound, BEB on Hartree–Fock's levels is off by 0.30 Å² (2.0%), but that is too few to judge. BEB on G₀W₀'s levels is off by 9.7%.", "The rates, and the cross sections away from the peak, aren't checked.", "On 23 measured first photoelectron bands of transition metals' compounds (mostly closed shells), G₀W₀ is off by a mean of 0.25 eV (2.6%) and at most 0.7 eV, which passes the limit of 5% that was set beforehand. Their deeper levels aren't checked.", "On 16 measured polarisabilities (of hydrides, halides, three metallocenes and OsO4), ωB97M-V is off by a mean of 0.31 Å³ (3.6%), which passes the limit of 6% that was set beforehand, as do its trends. It had no case like this one, so this counts as unchecked."], "doubts": ["Some of these results are doubtful; see the notes after them."], "vertical_ionisation_energy_eV": {"ωB97M-V": 5.91, "PBE0-D3(BJ)": 5.85, "r²SCAN-D4": 5.84, "B2GP-PLYP-D3(BJ)": 5.86, "CCSD(T)": 6.09}, "Hartree–Fock_orbitals_[binding_eV,kinetic_eV,electrons]": [[5.8, 10.0, 1, "moved to the ionisation energy"], [6.5, 17.7, 1], [7.3, 32.4, 1, "moved to the ionisation energy"], [9.3, 30.3, 1], [9.5, 29.6, 2], [9.8, 28.8, 1], [14.0, 35.2, 2], [14.4, 36.5, 2], [14.5, 28.9, 2], [15.2, 34.7, 4], [16.1, 28.9, 2], [16.3, 24.4, 2], [18.9, 30.9, 2], [20.1, 33.0, 2], [20.7, 35.1, 2], [24.9, 39.1, 2], [26.6, 41.1, 2], [28.1, 38.2, 2], [32.4, 38.8, 2], [43.1, 44.1, 2], [44.4, 43.0, 2], [45.0, 42.8, 2], [80.9, 33.1, 2], [306.0, 435.9, 12]], "BEB_cross_section_Å²": {"8 eV": 1.81, "10 eV": 3.55, "12 eV": 5.39, "15 eV": 7.57, "20 eV": 11.3, "30 eV": 16.2, "50 eV": 19.5, "70 eV": 19.8, "100 eV": 18.7, "200 eV": 14.3, "500 eV": 8.22, "1000 eV": 4.95}, "its_peak": {"eV": 62, "Å²": 19.9}, "BEB_rate_coefficient_for_Maxwellian_electrons_m³_per_s": {"kT = 2 eV": {"value": 4.2e-15, "with_the_methods'_highest_and_lowest_ionisation_energies": [3.8e-15, 4.3e-15]}, "kT = 3 eV": {"value": 1.6e-14, "with_the_methods'_highest_and_lowest_ionisation_energies": [1.5e-14, 1.7e-14]}, "kT = 5 eV": {"value": 5.8e-14, "with_the_methods'_highest_and_lowest_ionisation_energies": [5.5e-14, 5.9e-14]}, "kT = 10 eV": {"value": 1.9e-13, "with_the_methods'_highest_and_lowest_ionisation_energies": [1.9e-13, 2e-13]}}, "on_G₀W₀'s_levels": {"G₀W₀_levels_[binding_eV,kinetic_eV,electrons,make-up]": [[5.9, 11.7, 1, "88% Hf 6s"], [5.9, 32.6, 1, "87% Hf 5d"], [6.3, 16.0, 1, "77% Hf 6s"], [9.2, 31.9, 2, "81% C 2p"], [9.4, 30.7, 2, "86% C 2p"], [12.8, 36.1, 2, "72% C 2p, 26% H 1s"], [13.1, 39.2, 2, "87% C 2p"], [13.4, 29.6, 2, "75% C 2p"], [13.8, 34.5, 4, "73% C 2p, 24% H 1s"], [14.8, 25.0, 2, "76% C 2p"], [14.8, 29.4, 2, "62% C 2p, 32% H 1s"], [17.0, 32.7, 2, "61% C 2p, 21% H 1s"], [17.9, 32.5, 2, "52% C 2p, 25% H 1s"], [18.3, 35.8, 2, "52% C 2p, 23% C 2s"], [21.6, 40.2, 2, "46% C 2s, 29% C 2p"], [22.7, 41.8, 2, "54% C 2s, 29% C 2p"], [24.1, 38.8, 2, "56% C 2s, 24% C 2p"], [27.2, 39.2, 2, "63% C 2s, 23% C 2p"], [40.4, 43.6, 3, "98% Hf 5p", "DFT's"], [41.0, 43.3, 3, "98% Hf 5p", "DFT's"], [73.1, 33.7, 2, "98% Hf 5s", "DFT's"], [280.0, 435.4, 12, "99% C 1s", "DFT's"]], "BEB_cross_section_Å²": {"8 eV": 1.83, "10 eV": 3.66, "12 eV": 5.51, "15 eV": 8.13, "20 eV": 12.5, "30 eV": 18.0, "50 eV": 21.7, "70 eV": 21.9, "100 eV": 20.6, "200 eV": 15.7, "500 eV": 8.98, "1000 eV": 5.39}, "its_peak": {"eV": 62, "Å²": 22.0}, "BEB_rate_coefficient_for_Maxwellian_electrons_m³_per_s": {"kT = 2 eV": 4.3e-15, "kT = 3 eV": 1.7e-14, "kT = 5 eV": 6.2e-14, "kT = 10 eV": 2.1e-13}, "agreement": "Its first level, at 5.91 eV, is 2% above ωB97M-V's vertical ionisation energy without its spin–orbit shift. Its peak is 11% above that on Hartree–Fock's levels, and its rate at kT = 3 eV is 5% above theirs."}, "in_ωB97M-V": {"dipole_moment_D": 1.61, "mean_polarisability_Å³": 22.9}, "atoms_in_ωB97X-D3(BJ)_Å": "Hf 0.000 0.000 0.000; C 1.960 1.423 -0.531; C 0.887 2.338 -0.411; C 0.327 3.198 -1.507; C 0.411 2.263 0.920; C 1.202 1.319 1.635; C 2.168 0.795 0.730; H 2.524 1.232 -1.446; H -0.750 3.376 -1.362; H 0.470 2.731 -2.492; H 0.832 4.178 -1.521; H -0.428 2.834 1.321; H 1.101 1.065 2.690; H 2.943 0.065 0.962", "notes_on_the_results": {"doubts": ["In the reference determinant of CCSD(T), Hf(MeCp) is a mixture of spins (⟨S²⟩ is 0.96, against 0.75 for a pure doublet), which makes CCSD(T) and B2GP-PLYP-D3(BJ) less sure.", "In ωB97M-V, Hf(MeCp)⁺ at the neutral's structure is a mixture of spins (⟨S²⟩ is 0.56, against 0.00 for a pure singlet), and no energy is corrected for that."]}, "run_times": ["ωB97X-D3(BJ) relaxations of a neutral species, with its vibrations, and its single points in four functionals and with spin–orbit coupling, and its ions at that structure, its Hartree–Fock orbitals and its dipole in small fields, in PySCF (14 atoms): 1,858 s on 8 vCPUs (Intel Xeon).", "ωB97X-D3(BJ) single points of a neutral and its cation, with the neutral's Hartree–Fock orbitals and G0W0 levels, in PySCF (14 atoms): 202 s on 8 vCPUs (Intel Xeon)."]}